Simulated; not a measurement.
{"formula": "VS2", "space_group": "P-3m1", "property": "electric field gradients and quadrupole couplings", "method": {"name": "r²SCAN+rVV10", "program": "dft", "known_error": "In our tests on 74 crystals, none a known magnet or with a U, 83 quadrupole couplings lay typically 10% from the measured ones, but small ones can be far off, and in four salts with nearly degenerate d orbitals Fe's Mössbauer splittings were mostly 1.6 to 3 times too large."}, "notes": ["The gradients are for atoms at rest. Vzz is the tensor's principal value of largest size. A coupling is the size of eQVzz/h, for the isotope's tabulated quadrupole moment Q (Stone, IAEA, INDC(NDS)-0833, 2021).", "The gradients are those of the magnetic state, whose order, uneven filling of the orbitals or slight distortion can give a site a gradient or an asymmetry that the structure's symmetry forbids. Where it makes a site's atoms differ, the largest is given. An NQR line leaves out the hyperfine field of that order, which would split it.", "The remaining notes are on the crystal's structure and ground state.", "A real form can lie above another if it is made at high pressure or temperature. DFT can also misrank two forms, as r²SCAN puts rutile above anatase, and hcp Co above bcc.", "r²SCAN+rVV10 can give a metal moments that are too large, or that the real one lacks, and can choose the wrong order."], "caution": "Some of these results are doubtful; see the notes after them.", "values": {"sites": {"V": {"Vzz_1e21_V_per_m2": -5.28, "asymmetry": 0.0, "Vzz_axis": "along c", "isotope": "51V", "quadrupole_coupling_size_MHz": 6.64, "highest_NQR_line_MHz": 1.42}, "S": {"Vzz_1e21_V_per_m2": -3.8, "asymmetry": 0.0, "isotope": "33S", "quadrupole_coupling_size_MHz": 6.38, "highest_NQR_line_MHz": 3.19}}}, "structure": {"cell": {"a": 3.257, "c": 5.746}, "sites": [["V", "1a", 0, 0, 0], ["S", "2d", "1/3", "2/3", 0.2472]], "relaxed_in": "r²SCAN+rVV10", "starting_structure": "a calculated one from the Materials Project"}, "ground_state": {"method": "r²SCAN+rVV10", "program": "dft", "energy_above_hull_meV_per_atom": 27, "magnetic_order": "ferromagnetic", "kind_of_order_is_decided_in_this_method": false}, "notes_on_the_results": {"notes": ["By Löwdin's projections, V's d orbitals hold 3.73 electrons, and dxy + dx²−y² − (dxz + dyz)/2 − dz² is −0.19, with z along the axis of Vzz. These counts move charge from anions to cations, so they compare only between sites with like neighbours, and to about 0.03 electron. A positive imbalance makes Vzz more positive, but uneven p orbitals, which aren't counted, often outweigh it.", "At S, a coarser mesh of k-points may change the gradient by up to a quarter, or by 0.04 × 10²¹ V/m² where it is small.", "The remaining notes are on the crystal's structure and ground state.", "Another structure of this formula, one from the Materials Project in space group P6_3/mmc, lies 13 meV per atom below the crystal.", "The magnetic order is undecided, since the lowest states are too close to rank with confidence.", "The V ions lie on a symmetry axis and, by a rough count from the net moment, may have their d level partly filled, and no run started from a Jahn–Teller distortion that alternates from ion to ion. So r²SCAN+rVV10 could have missed a gap that needs such a distortion, or an order of the orbitals or charges.", "The ground state's bands, in r²SCAN+rVV10, touch or overlap only slightly, and that functional can close a real gap."]}, "run_times": {"this_property": ["r²SCAN+rVV10 single point with electric field gradients, 2 runs (3 atoms, spin-polarised): 19 s (8,750 k-points) and 40 s (23,120 k-points) on 16 vCPUs (Intel Xeon).", "r²SCAN+rVV10 single point (3 atoms, 4,800 k-points, spin-polarised): 17 s on 16 vCPUs (Intel Xeon).", "Together these used 20 vCPU-minutes."]}}